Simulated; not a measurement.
{"what": "The least recoil energy that knocks HfF off a surface, as in sputtering and in the ion step of plasma atomic layer etching", "surface": "a rearranged form of amorphous HfO₂ with F, then modified (O replaced by 2 F: 1 in the cell, or 0.8 per nm²)", "kick": "It's given to the group HfF, led by its Hf, with ligands that it shared with its neighbours, along the outward normal. All its atoms get the same velocity, whereas a real collision usually hits one. Of a recoil of the Hf alone, only 90% would be the motion of the group as a whole, so its threshold could be quite different.", "series": "Other records change the material, its ending, the modifier, its coverage, the kicked atoms or the angle.", "method": "Born–Oppenheimer molecular dynamics in plane-wave PAW DFT, with r²SCAN in VASP, a cutoff of 400 eV and no dipole correction. It has Γ alone, Gaussian smearing of 0.08 eV, whose free energy it follows, and the PAW files F, H, Hf_pv and O.", "search": "The kicked atoms are given one common velocity, and the rest start still, at 0 K. Velocity Verlet moves them on VASP's forces, with no thermostat and a time step that keeps each move under about 0.1 Å. As bonds stretch, the electrons are solved again from spin-polarised starts, and a lower state is taken. A trial near the threshold then goes back to about where that state became the lower. The energy that it still gains is added to the outward motion of the kicked atoms and their ligands. A trial ends once the leading atom has turned back, or has come clear, with whatever it carries, by 2.5 Å more than the covalent radii's sum and at least 4 Å, or by 0.8 Å less once it's over the whole slab and pulled by under 0.2 eV/Å. One that does neither in 1.6 ps or 700 steps, or that nears the slab's next image, counts as not leaving. One that is clear counts as leaving if it has energy to spare. That is its kinetic energy along the normal, less the binding that remains and the numerical drift of the total energy, of which a hot molecule, or one with atoms that weren't kicked, is charged only its rise's share. The binding comes from the slab and the fragment calculated apart, each neutral and as it stands. Kicks are tried until one that takes it off and one that doesn't lie within 6%. That assumes that a stronger kick never does less, which can fail where the atom runs into others or can take them with it.", "limits": "This is one site and one direction, and counts only the first flight. What leaves is taken to be neutral, and the electrons stay in their lowest state that was found. Their total spin is free to change, which a real flight may be too quick for, and would then cost more. There are no vibrations, which would spread the threshold, and no spin–orbit coupling, which would lower it for a heavy open-shell atom. It isn't the ion energy at which sputtering begins, since an ion passes on only part of its energy, and that has to be turned outwards.", "check_against_measurements": "Three thresholds in r²SCAN were checked against electron-beam damage. A threshold's largest part is the energy to free an atom, which was checked by 24 elements' cohesive energies, without zero-point or spin–orbit terms. In r²SCAN those are a mean of 0.36 eV (6%) off, and the differences between elements 0.51 eV (25%), of which 94% have the right sign. The three thresholds meet the marks that were set beforehand, and those differences miss theirs, of 20%. Neither check has a surface of this sort, so it's unchecked.", "slab": "Hf₂₈F₁₀H₆O₅₄, over 119 Å². The slab was cut from a glass that the learned potential PET-MAD-S 1.6 quenched from the melt, and that r²SCAN+rVV10 relaxed to zero stress. Its lower part is held, and carries three split water molecules. That potential placed the water, and annealed the slab, and r²SCAN+rVV10 then chose among several forms. The top's F atoms took the places of the hydroxyls from four split water molecules. This is one patch of 1.2 nm² of one glass, whose sites differ from each other and from other patches'. All that, and any count in its name, describes the surface as it was first made. A further search with nothing added, on learned potentials and then in DFT, found a rearranged form, which is the start here. Its energy against the first, in eV a cell, is -0.29 in r²SCAN+rVV10, -0.28 in RPBE and -0.23 in rev-vdW-DF2. Back bonds broken: 5 Hf–F and 4 Hf–O. New ones: 3 Hf–O and 4 Hf–F. A real surface needn't have this form. The modified layer is the lowest, in r²SCAN+rVV10 in our DFT code, of those that learned potentials proposed after 5,177 trial structures. A plasma leaves a layer that is less ordered, and often thicker. Its lattice is r²SCAN+rVV10's, from our DFT code. Its free atoms were relaxed in r²SCAN in VASP, to a largest force of 0.03 eV/Å.", "threshold_in_r²SCAN": {"no_threshold": "The search was stopped unfinished, for want of computing time. A kick of 24.61 eV took the Hf off, as HfFO. One of 21.84 eV didn't."}, "the_kicked_atoms": {"about": "In r²SCAN, before the kick. Bonds are judged by distance, up to 1.25 times the covalent radii's sum, but none is counted between a compound's cations, and only one for an H on a non-metal. Bader's charges scatter by about 0.1 e between like atoms.", "kicked_mass_Da": 197.5, "depth_of_the_Hf_under_the_highest_atom_Å": 3.57, "bonds_to_the_rest_Å": {"Hf–O": [1.95, 2.04, 2.04, 2.26], "Hf–F": [2.12], "F–Hf": [2.24]}, "bonds_within_the_group_Å": {"Hf–F": [2.07]}, "in_the_way": "Going straight, a kicked Hf would pass 1.63 Å from F 97. They're 2.12 Å apart at rest, and their covalent radii sum to 2.32. So it probably has to squeeze past, and the threshold may not be a measure of its bonds alone.", "Bader_charges_e": {"the_kicked_Hf": 2.66, "the_whole_group": 1.92, "mean_of_the_atoms_that_hold_it": {"F": -0.74, "Hf": 2.76, "O": -1.29}}, "the_slab's_gap_on_these_k_points_eV": 4.28}, "frozen_removal_energy": {"about": "The energy to take the kicked atoms far away with every atom frozen, theirs and the slab's, as single points on the r²SCAN structure. The slab and the free atoms are each neutral, and each the lowest that a few starting spins led to. The other methods start from r²SCAN's electronic states, and only rVV10 has long-range dispersion. Nothing relaxes, so it's more than a desorption energy.", "eV": {"r²SCAN": 20.68, "r²SCAN+rVV10": 21.09, "PBEsol": 20.27, "RPBE": 17.94, "HSE06": 20.53}, "the_methods": "agree that it costs energy", "spread_eV": 3.16, "spread_%_of_r²SCAN's": 15.3, "moments_in_r²SCAN_μB": {"free HfF": 1, "the slab that is left": 3.0}}, "trials_in_r²SCAN": [{"kick_eV": 20.7, "outcome": "the Hf turned back", "after_fs": 286, "steps_calculated": 111, "highest_rise_of_the_group's_centre_Å": 4.13, "drift_of_the_total_energy_%_of_the_kick": 3.1}, {"kick_eV": 21.84, "outcome": "the Hf turned back", "after_fs": 757, "steps_calculated": 310, "highest_rise_of_the_group's_centre_Å": 5.89, "gained_by_changes_of_spin_state_eV": 0.02, "drift_of_the_total_energy_%_of_the_kick": 6.6}, {"kick_eV": 24.61, "outcome": "HfFO leaves", "after_fs": 224, "steps_calculated": 101, "highest_rise_of_the_group's_centre_Å": 6.0, "kinetic_energy_along_the_normal_eV": 4.86, "binding_that_remains_eV": 1.0, "spare_eV": 3.6, "gained_by_changes_of_spin_state_eV": 0.02, "drift_of_the_total_energy_%_of_the_kick": 1.6}, {"kick_eV": 29.26, "outcome": "HfF₂O leaves", "after_fs": 205, "steps_calculated": 109, "highest_rise_of_the_group's_centre_Å": 6.79, "kinetic_energy_along_the_normal_eV": 9.6, "binding_that_remains_eV": 0.07, "spare_eV": 9.21, "drift_of_the_total_energy_%_of_the_kick": 1.6}], "the_slowest_flight_that_left": {"about": "In r²SCAN, after the kick of 24.61 eV. The rise, the kinetic energy and the pull are along the normal, for the centre of mass of the kicked atoms with any ligands that hung on them, less any that have broken away. Their moment is that within the PAW spheres, which hold only part of it.", "columns": ["fs", "rise_Å", "kinetic_energy_eV", "the_cell's_potential_energy_eV", "pull_back_eV_per_Å", "moment_μB"], "rows": [[10.44, 0.5, 22.02, 2.44, 9.06, 0.0], [22.64, 1.03, 16.64, 6.27, 10.18, 0.0], [36.52, 1.55, 11.77, 9.46, 8.4, 0.0], [51.04, 2.0, 8.71, 9.99, 4.62, 0.0], [71.03, 2.56, 7.33, 10.89, 2.36, 0.0], [90.8, 3.06, 6.25, 12.51, 0.69, 0.0], [109.4, 3.51, 5.67, 13.74, 2.31, 0.0], [132.57, 4.04, 5.07, 13.27, 0.89, 0.0], [154.67, 4.52, 4.45, 13.86, 1.02, 0.0], [178.65, 5.01, 4.33, 14.66, -1.32, 0.15], [204.06, 5.55, 5.13, 15.36, -2.46, 0.14], [223.61, 6.0, 5.75, 14.72, -0.01, 0.22]], "hardest_pull_eV_per_Å": 10.45, "at_a_rise_of_Å": 0.86, "as_HfFO_comes_clear": {"angle_from_the_normal_deg": 18, "kinetic_energy_of_its_sideways_motion_eV": 0.54, "kinetic_energy_of_its_rotation_and_vibration_eV": 1.87, "kinetic_energy_of_the_slab_eV": 3.02, "largest_move_of_an_atom_of_the_slab_Å": 2.34}}, "tests_of_the_method": {"The frozen removal energy in r²SCAN on a shifted 2×2 mesh": {"eV": 20.67, "difference_eV": -0.01, "difference_%": -0.1}}, "structure": {"about": "In Å, with atoms counted from 0.", "cell": [[11.045, 0.0, 0.0], [-0.301, 10.819, 0.0], [0.0, 0.0, 26.6]], "symbols": ["O", "O", "O", "Hf", "Hf", "O", "O", "O", "Hf", "O", "Hf", "Hf", "O", "O", "O", "O", "O", "Hf", "O", "Hf", "Hf", "O", "O", "O", "O", "O", "O", "Hf", "O", "O", "Hf", "O", "Hf", "Hf", "O", "Hf", "O", "O", "O", "Hf", "O", "H", "H", "O", "H", "H", "O", "H", "H", "O", "Hf", "O", "O", "O", "O", "O", "Hf", "Hf", "O", "O", "Hf", "O", "O", "Hf", "O", "O", "O", "O", "Hf", "O", "Hf", "O", "Hf", "O", "O", "O", "O", "Hf", "Hf", "Hf", "Hf", "O", "O", "O", "Hf", "O", "O", "Hf", "F", "F", "F", "F", "F", "F", "F", "F", "F", "F"], "positions": [[4.261, 1.958, 4.916], [9.528, 8.735, 4.066], [10.165, 4.413, 4.75], [1.026, 4.792, 4.981], [-0.088, 9.996, 4.558], [4.146, 7.474, 2.655], [6.901, 8.256, 4.61], [1.971, 3.436, 3.627], [3.057, 7.979, 4.209], [5.046, 4.194, 6.951], [2.333, 1.742, 4.914], [5.618, 2.347, 6.356], [9.872, 0.572, 5.287], [7.57, 2.533, 5.751], [1.544, 9.102, 3.87], [0.983, 5.385, 6.872], [2.018, 6.307, 4.3], [8.725, 8.243, 5.782], [9.403, 6.454, 6.39], [8.717, 4.309, 6.109], [5.617, 9.168, 6.042], [10.53, 9.066, 6.431], [4.279, 2.08, 8.061], [5.564, 0.263, 6.567], [1.72, 0.124, 5.932], [3.958, 7.954, 6.117], [6.887, 7.56, 6.973], [8.797, 1.012, 6.78], [7.66, 9.826, 6.836], [9.74, 2.813, 7.216], [-0.152, 6.857, 7.828], [7.726, 4.499, 7.956], [0.732, 10.249, 7.7], [0.517, 3.438, 7.92], [1.548, 3.061, 6.13], [6.206, 5.764, 7.69], [1.466, 8.172, 7.661], [6.846, 1.814, 8.203], [5.192, 9.052, 8.168], [3.387, 7.977, 8.179], [6.962, 5.309, 5.578], [6.879, 6.044, 4.958], [6.892, 8.544, 3.691], [1.034, 0.885, 3.479], [0.503, 1.544, 3.021], [2.618, 3.776, 3.006], [4.565, 9.685, 4.312], [4.377, 10.627, 4.22], [3.936, 6.808, 2.0], [4.202, 6.12, 8.356], [4.122, 3.986, 8.892], [9.341, 8.111, 8.731], [10.034, 0.154, 8.232], [10.322, 5.048, 8.62], [5.937, 4.496, 9.715], [2.816, 10.217, 8.577], [5.156, 0.306, 8.606], [7.334, 8.738, 8.743], [1.009, 1.483, 8.346], [3.95, 2.939, 10.892], [7.534, 3.064, 9.539], [-0.009, 3.153, 10.2], [0.29, 6.948, 9.967], [4.253, 4.933, 12.856], [6.738, 6.899, 9.4], [0.485, 9.861, 9.846], [4.518, 0.198, 10.543], [6.662, 10.528, 9.446], [10.836, 1.036, 10.002], [8.388, 4.368, 10.851], [10.225, 5.182, 10.594], [8.9, 1.673, 10.15], [2.354, 10.26, 10.721], [2.15, 3.963, 9.117], [6.594, 1.954, 10.986], [7.875, 8.942, 10.772], [2.86, 8.079, 10.144], [9.885, 8.537, 10.705], [7.075, 5.92, 11.056], [7.912, 0.169, 11.111], [4.937, 1.575, 11.977], [1.652, 1.287, 11.031], [9.619, 10.539, 11.391], [0.77, 5.082, 11.76], [1.894, 3.424, 11.084], [8.95, 6.697, 11.271], [3.202, 5.354, 11.104], [1.893, 6.916, 11.458], [2.158, 8.949, 12.259], [4.835, 2.915, 13.5], [3.482, 0.407, 12.734], [6.545, 0.156, 12.667], [0.038, 7.877, 12.256], [2.575, 3.697, 13.065], [2.859, 6.529, 13.239], [4.678, 5.427, 14.628], [5.443, 6.668, 12.082], [6.239, 4.516, 12.4]], "held_atoms": [0, 1, 2, 3, 4, 5, 6, 7, 8, 9, 10, 11, 12, 13, 14, 15, 16, 17, 18, 19, 20, 21, 22, 23, 24, 25, 26, 27, 28, 29, 30, 31, 32, 33, 34, 35, 36, 37, 38, 39, 40, 41, 42, 43, 44, 45, 46, 47, 48], "kicked_atoms": [78, 96], "direction_of_the_kick": [0, 0, 1], "moves_of_over_0.2_Å_by_the_end_of_the_trial_at_24.61_eV": {"Hf 50": [-0.21, 0.03, -0.28], "O 53": [-0.04, 0.07, -0.21], "O 54": [-0.35, -0.35, -0.04], "Hf 57": [0.01, -0.16, 0.17], "O 59": [-0.14, -0.01, 0.78], "Hf 60": [-0.24, 0.14, 0.14], "Hf 63": [-0.57, -0.4, 0.68], "O 64": [-0.18, -0.08, 0.08], "O 65": [0.02, 0.11, -0.16], "O 66": [-0.03, 0.21, 0.06], "O 69": [0.06, 0.07, -0.19], "Hf 70": [-0.03, -0.16, -0.15], "O 73": [-0.08, 0.12, 0.23], "O 74": [-0.01, 0.01, 0.21], "Hf 77": [0.15, 0.18, -0.08], "Hf 78": [1.76, 0.59, 5.92], "Hf 80": [-0.01, -0.08, 0.26], "Hf 84": [-0.06, -0.16, 0.27], "O 85": [1.06, -1.42, 5.67], "O 86": [-0.08, -0.03, 0.65], "Hf 87": [-0.13, -0.15, 0.18], "F 88": [-1.0, -0.05, -0.3], "F 89": [0.34, 0.14, 0.21], "F 90": [0.14, -0.36, 0.15], "F 91": [0.08, -0.15, 0.22], "F 92": [-1.14, -0.26, 0.02], "F 93": [-0.67, -0.72, 0.3], "F 94": [-0.58, 0.12, 0.32], "F 95": [-1.91, -1.21, 0.6], "F 96": [3.06, -0.03, 6.82], "F 97": [-1.14, 0.98, 1.65]}}, "run_times": ["r²SCAN relaxation in VASP (98 atoms): 817 s on 16 vCPUs (AMD EPYC).", "single point in VASP (r²SCAN), 6 runs (94 to 98 atoms): 231 to 2,739 s each on 16 vCPUs (AMD EPYC, Intel Xeon).", "single points of a free atom or molecule in VASP, in several spin states (r²SCAN), 3 runs (2 to 4 atoms): 116 to 150 s each on 16 vCPUs (AMD EPYC, Intel Xeon).", "a leg of a r²SCAN trajectory in VASP, 25 runs (98 atoms): 402 to 7,111 s each on 16 vCPUs (AMD EPYC, Intel Xeon).", "single points in VASP (r²SCAN, r²SCAN+rVV10, PBEsol, RPBE), 2 runs (96 to 98 atoms): 285 to 1,456 s each on 16 vCPUs (AMD EPYC, Intel Xeon).", "single points of a free atom or molecule in VASP, in several spin states (r²SCAN, r²SCAN+rVV10, PBEsol, RPBE) (2 atoms): 154 s on 16 vCPUs (AMD EPYC).", "r²SCAN single point in VASP, with Bader's charges by critic2 (98 atoms): 283 s on 16 vCPUs (AMD EPYC).", "single points in VASP (r²SCAN, HSE06), 2 runs (96 to 98 atoms): 1,150 to 3,021 s each on 16 vCPUs (Intel Xeon).", "single points of a free atom or molecule in VASP, in several spin states (r²SCAN, HSE06) (2 atoms): 212 s on 16 vCPUs (AMD EPYC)."]}